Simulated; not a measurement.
{"formula": "Co3Cr(PO4)4", "space_group": "Pm", "property": "relaxed structure and formation energy", "method": {"name": "r²SCAN+U (U = 2.3 eV on Co and 1 eV on Cr)", "program": "dft", "known_error": "On oxides and halides with a U in our tests, it missed measured formation enthalpies by 0.03 eV per atom and volumes by 1% on average. Its competing phases and elements may have used any of our builds. Put on one zero, their energies agreed within 0.13 meV per atom in nine of ten, but about one magnetic run in fifty ended in another state."}, "notes": ["A learned potential took the relaxation's first steps, and DFT finished it. No distortion of lower symmetry was looked for, except any that an order of spins or orbitals brings, so the crystal may be unstable against one.", "The hull is built from a list of measured and predicted phases of these elements, in the same method. Most of those were relaxed by a learned potential and then loosely by DFT, which in a few left the potential's cell as it was.", "The energies of the metals with a U, and of O₂, F₂ and Cl₂, each have a shift that is fitted to measured formation enthalpies.", "A label such as Co1 counts that element's sites, in the structure's order.", "The formation energy is relative to Co's fitted energy, Cr's fitted energy, black P (measured enthalpies usually start from red P or else from white P, which lies higher) and O₂'s fitted energy.", "In our tests on oxides, the gap in r²SCAN with a U missed measured ones by 0.5 eV on average, and was about as often too wide as too narrow.", "r²SCAN+U can choose the wrong magnetic order, or give one to a crystal that really has none."], "caution": "Some of these results are doubtful; see the notes after them.", "structure": {"cell": {"a": 4.772, "b": 5.754, "c": 9.63, "beta": 91.12}, "sites": [["Co", "1a", 0, 0, 0], ["Co", "1a", 0.3963, 0, 0.4996], ["Co", "1b", 0.4963, 0.5, 0.9629], ["Cr", "1b", 0.8921, 0.5, 0.461], ["P", "1a", 0.5558, 0, 0.8234], ["P", "1a", 0.8377, 0, 0.3204], ["P", "1b", 0.0683, 0.5, 0.1411], ["P", "1b", 0.3292, 0.5, 0.6405], ["O", "1a", 0.1531, 0, 0.3491], ["O", "1a", 0.2425, 0, 0.8511], ["O", "1a", 0.5938, 0, 0.6658], ["O", "1a", 0.7885, 0, 0.1639], ["O", "1b", 0.1203, 0.5, 0.2966], ["O", "1b", 0.2815, 0.5, 0.7967], ["O", "1b", 0.6395, 0.5, 0.6147], ["O", "1b", 0.7526, 0.5, 0.1104], ["O", "2c", 0.2162, 0.2912, 0.0697], ["O", "2c", 0.1696, 0.294, 0.5674], ["O", "2c", 0.7107, 0.2086, 0.8919], ["O", "2c", 0.6906, 0.2096, 0.3918]], "relaxed_in": "r²SCAN+U (U = 2.3 eV on Co and 1 eV on Cr)", "before_relaxation": {"source": "a calculated one from the Materials Project", "space_group": "Pm", "cell": {"a": 4.783, "b": 5.834, "c": 9.883, "beta": 90.89}, "sites": [["Co", "1a", 0, 0, 0], ["Co", "1a", 0.4178, 0, 0.4915], ["Co", "1b", 0.4992, 0.5, 0.9409], ["Cr", "1b", 0.9137, 0.5, 0.4498], ["P", "1a", 0.5284, 0, 0.8151], ["P", "1a", 0.8564, 0, 0.3159], ["P", "1b", 0.0369, 0.5, 0.1272], ["P", "1b", 0.3564, 0.5, 0.6258], ["O", "1a", 0.1756, 0, 0.3396], ["O", "1a", 0.213, 0, 0.8334], ["O", "1a", 0.5987, 0, 0.6632], ["O", "1a", 0.7827, 0, 0.1653], ["O", "1b", 0.1196, 0.5, 0.2763], ["O", "1b", 0.2826, 0.5, 0.7763], ["O", "1b", 0.671, 0.5, 0.6081], ["O", "1b", 0.7191, 0.5, 0.1069], ["O", "2c", 0.1805, 0.293, 0.0509], ["O", "2c", 0.203, 0.2956, 0.5505], ["O", "2c", 0.6794, 0.2055, 0.8901], ["O", "2c", 0.7117, 0.2063, 0.3904]]}}, "values": {"formation_energy_eV_per_atom": -2.038, "energy_above_hull_meV_per_atom": 46, "band_gap_eV": 0.97, "gap_is_direct": false, "least_direct_gap_eV": 1.0, "density_g_per_cm3": 3.82, "volume_Å3_per_atom": 11.02, "magnetic_order": "ferrimagnetic", "kind_of_order_is_decided_in_this_method": false, "net_moment_μB_per_formula_unit": 1.0, "dimensions_of_bonding": 3, "is_polar": true, "nearest_neighbours_Å": {"P–O": 1.51, "Co–O": 1.84, "Cr–O": 1.93}, "neighbours": {"Co1 and Co3": "6 O at 1.86 to 2.09 Å [CoO₆ octahedron, uneven bonds, angles 70 to 108°]", "Co2": "6 O (2 at 1.84, 2 at 2.12 and 2 at 2.14 Å, the nearest two 172° apart) [CoO₆ octahedron, uneven bonds, angles 69 to 106°]", "Cr": "6 O at 1.93 to 2.04 Å [CrO₆ octahedron, angles 71 to 111°]", "P1, P2, P3 and P4": "4 O at 1.51 to 1.57 Å", "O1, O2, O3, O4, O6 and O8": "1 P at 1.52 to 1.53 Å and 1 Co at 1.84 to 1.89 Å (P–O–Co 138 to 142°)", "O5 and O7": "1 P at 1.51 Å and 1 Cr at 1.93 to 1.94 Å (P–O–Cr 136 to 139°)", "O9 and O11": "1 P at 1.55 to 1.56 Å and 2 Co at 2.07 to 2.09 Å", "O10 and O12": "1 P at 1.56 to 1.57 Å, 1 Cr at 2.03 to 2.04 Å and 1 Co at 2.12 to 2.14 Å"}, "shortest_distances_of_other_pairs_Å": {"Co–Cr": 3.75, "Co–Co": 3.75}, "lowest_mixture_of_other_formulas": [{"formula": "Co2P2O7", "space_group": "P2_1/c", "share_of_atoms": 0.688, "formation_energy_eV_per_atom": -2.133, "structure_is_from": "the Materials Project"}, {"formula": "CrPO4", "space_group": "Imma", "share_of_atoms": 0.25, "formation_energy_eV_per_atom": -2.47, "structure_is_from": "the Materials Project"}, {"formula": "O2", "share_of_atoms": 0.062}], "energy_above_that_mixture_meV_per_atom": 46}, "notes_on_the_results": {"notes": ["Through their 6 O, Co1 and Co3 each share an edge with 1 P, and corners with 4 Co (Co–O–Co 128 to 129°) and 4 P. Through its 6 O, Co2 shares an edge with 1 P, and corners with 4 Cr and 4 P. Through its 6 O, Cr shares an edge with 1 P, and corners with 4 Co and 4 P. Through its 4 O, each P shares edges with 0 to 1 Co and 0 to 1 Cr, and corners with 2 to 4 Co and 0 to 2 Cr.", "No other structure of this formula was found to lie lower.", "Occupations of the d shells' natural orbitals, out of 1 for each spin, with U = 2.3 eV on Co and 1 eV on Cr: Co1, majority 1.00 × 3, 0.99 × 2 and minority 1.00, 0.32, 0.20, 0.17, 0.16; Co2, majority 1.00 × 3, 0.99 × 2 and minority 1.00, 0.31, 0.21, 0.19, 0.17; Co3, majority 1.00 × 3, 0.99 × 2 and minority 1.00, 0.31, 0.19 × 2, 0.17; Cr, majority 0.98, 0.97 × 2, 0.28, 0.27 and minority 0.23, 0.21, 0.09 × 2, 0.07.", "The electrons with a U may settle in several states, and this is the lowest that a search found in this cell.", "The band gap is indirect, from a point near k = (0, 0.18, 0.5) to the zone-boundary point k = (0.5, 0, 0). Both edges of the gap belong to the minority spin. The least direct gap within one spin lies at the zone-boundary point k = (0.5, 0, 0). Here k is in the reciprocal axes of the conventional cell."]}, "run_times": {"relaxation_and_ground_state": ["The learned potential PET-OMat, first guess at the structure, which DFT may not use (24 atoms): 16 s on 4 vCPUs (Intel Xeon).", "r²SCAN+U single point, 6 runs (24 atoms): from 21 s (24 k-points, spin-polarised, light settings) to 66 s (36 k-points, spin-polarised) on 4 vCPUs (AMD EPYC), summing to 4.2 min.", "r²SCAN+U single point, 43 runs (spin-polarised): from 17 s (24 atoms, 72 k-points, light settings) to 1.9 min (48 atoms, 84 k-points) on 16 vCPUs (AMD EPYC), summing to 28 min.", "r²SCAN+U search for the lowest filling of the orbitals, 2 runs (24 atoms, 12 k-points, spin-polarised, light settings): 35 s to 4.5 min each on 4 vCPUs (AMD EPYC).", "r²SCAN+U relaxation, 7 runs: from 32 s (24 atoms, 36 k-points, spin-polarised, 6 steps) to 76 s (48 atoms, 40 k-points, spin-polarised, 2 steps) on 16 vCPUs (AMD EPYC), summing to 5.5 min.", "r²SCAN+U single point with band energies, 2 runs (24 atoms, 168 k-points, spin-polarised): 60 s (bands at 56 k-points) and 1.7 min (bands at 159 k-points) on 16 vCPUs (AMD EPYC).", "Together these used 10 vCPU-hours."]}}